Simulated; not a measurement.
{"material": "amorphous Zn₆₄Sn₂₉Ga₇ oxide", "nominal_atomic_percent": {"Ga": 3.01, "O": 56.99, "Sn": 12.47, "Zn": 27.53}, "how_its_cells_were_made": "The learned potential PET-MAD-S 1.6 cooled 6 melts of about 100 atoms (starting temperature 3200 to 3700 K) at 69 to 82 K/ps, with its pressure corrected to DFT's, to 45% of their starting temperature, and then to 300 K in a few ps. VASP, in r²SCAN+rVV10 without spin, then relaxed each glass's atoms and volume at 0 K. Springs kept the hot anions from pairing. So fast a quench leaves more disorder than a real glass has, and the composition may really crystallise or unmix.", "cell": "Number 2 of 6. One cell's values scatter about the glass's.", "atoms_in_the_cell": {"Ga": 2, "O": 57, "Sn": 13, "Zn": 28}, "structure": {"method": "A learned potential's quench, last relaxed in r²SCAN+rVV10 by our DFT code.", "cubic_cell_side_angstrom": 10.791, "positions_angstrom": {"Ga": [[8.13, 5.9, 9.8], [5.0, 4.02, 4.61]], "O": [[10.78, 7.46, 7.8], [4.66, 2.28, 5.3], [2.25, 0.0, 4.5], [10.07, 4.66, 7.44], [1.16, 5.95, 2.26], [1.98, 1.42, 2.21], [6.87, 10.41, 5.67], [4.9, 9.74, 3.78], [9.34, 1.79, 7.99], [7.87, 4.07, 9.24], [5.42, 8.22, 10.24], [8.25, 9.2, 3.32], [5.91, 10.36, 1.14], [6.41, 7.71, 5.68], [3.17, 7.32, 3.6], [10.56, 0.74, 4.1], [6.11, 7.16, 2.66], [4.66, 1.55, 2.61], [9.89, 6.13, 10.16], [0.47, 3.58, 2.7], [6.41, 4.34, 3.59], [3.48, 6.75, 0.54], [0.49, 8.13, 0.7], [2.26, 5.87, 8.75], [1.24, 5.78, 5.44], [7.33, 1.37, 3.27], [8.11, 1.35, 0.27], [7.51, 5.17, 6.73], [0.46, 8.61, 3.31], [9.12, 9.84, 9.05], [3.6, 4.09, 3.32], [8.31, 9.02, 0.52], [9.43, 10.0, 6.18], [9.08, 6.49, 2.35], [0.95, 0.03, 7.57], [6.86, 5.74, 0.31], [6.89, 2.1, 7.02], [10.1, 10.43, 1.79], [2.33, 8.58, 9.18], [7.59, 7.21, 8.51], [4.54, 2.9, 8.71], [1.99, 8.54, 6.06], [8.51, 3.85, 1.94], [5.76, 3.07, 0.6], [4.55, 7.8, 7.5], [5.04, 5.58, 8.85], [6.57, 10.27, 8.34], [2.55, 9.58, 1.75], [9.37, 7.29, 5.33], [1.66, 3.12, 5.04], [0.39, 1.08, 10.45], [2.72, 3.5, 0.28], [4.69, 5.51, 5.65], [10.53, 3.73, 0.04], [1.4, 3.29, 8.31], [9.06, 3.08, 5.28], [4.09, 0.0, 6.98]], "Sn": [[2.18, 7.6, 1.83], [1.11, 10.53, 2.83], [1.09, 2.6, 0.91], [5.0, 1.72, 7.26], [8.44, 3.42, 7.23], [9.52, 0.01, 10.7], [1.81, 4.83, 3.76], [6.45, 1.45, 1.45], [7.17, 8.91, 9.62], [9.66, 8.28, 1.95], [3.8, 7.24, 9.35], [8.08, 8.78, 5.29], [5.91, 6.29, 7.12]], "Zn": [[2.59, 9.76, 7.7], [0.42, 1.66, 8.49], [4.14, 10.51, 2.04], [10.64, 2.66, 4.33], [5.77, 0.64, 4.38], [9.26, 6.37, 7.0], [5.9, 4.05, 9.74], [7.35, 5.52, 2.25], [8.09, 0.4, 7.3], [8.87, 0.3, 3.39], [6.39, 9.05, 2.53], [2.99, 1.83, 4.13], [0.46, 7.65, 5.03], [0.99, 4.09, 6.6], [5.53, 9.41, 6.86], [5.02, 6.92, 4.21], [0.59, 0.05, 5.73], [1.85, 6.91, 7.13], [3.01, 4.02, 9.15], [8.59, 3.25, 0.1], [4.09, 3.25, 1.59], [10.17, 5.07, 1.61], [7.99, 3.29, 3.74], [3.27, 9.06, 4.68], [0.2, 4.74, 9.21], [10.45, 9.31, 7.71], [5.41, 6.89, 0.9], [0.53, 7.53, 9.67]]}}, "density": {"method": "The volume that VASP's r²SCAN+rVV10 gave after the learned potential's quench.", "known_error": "It was 4% from the measured density (root mean square) in 45 oxide glasses and dense films.", "g_per_cm3": 5.85}, "thermal_conductivity": {"method": "Calculated by the harmonic theory of Allen and Feldman, in r²SCAN+rVV10 without spin, by our plane-wave PAW DFT code. That relaxed the cell's atoms again at its volume, to 0.003 eV/Å, and found its force constants by perturbation theory, at 500 eV and Γ. They were interpolated to 4×4×4 wavevectors, with the long-ranged forces of the Born charges. A mode's diffusivity sums its couplings to the others by the heat flux, and we gave that sum's delta function a Gaussian's standard deviation of 0.95 meV, which is four spacings of the lower half of the modes. The modes have Bose–Einstein statistics, and the structure is frozen at every temperature. Anharmonicity, the long free paths of sound waves, any electrons' heat and a film's interfaces are left out.", "known_error": "It usually reads low, and it failed its check on films. For about 55 bulk oxide glasses at room temperature, it gave a median 0.8 of the measured value, and 0.65 to 1.1 for eight in ten. About a quarter of those were measured as diffusivities, which we multiplied by our own heat capacities. For 19 oxide and nitride films the median was 0.8 too, but that range was 0.5 to 1.6, and it predicted the changes between one laboratory's films no better than assuming none. In–Zn and In–Ga–Zn oxides read 0.45 to 0.75, and no oxide of Hf or Zr could be checked. Other temperatures are nearly unchecked, and the cold values can be much lower still, as Si₃N₄'s was at 100 K.", "at_300_k_w_per_m_k": 0.763, "along_x_y_and_z_at_300_k_w_per_m_k": [0.788, 0.778, 0.724], "by_temperature_w_per_m_k": {"100 K": 0.448, "150 K": 0.58, "200 K": 0.666, "250 K": 0.724, "300 K": 0.763, "400 K": 0.81, "500 K": 0.836, "600 K": 0.851}}, "dielectric_response": {"method": "Perturbation theory in r²SCAN+rVV10 by our DFT code, on a shifted 2×2×2 mesh, with the ions' part from the harmonic modes at Γ. One soft mode can dominate that part in a cell.", "known_error": "These weren't themselves checked against measurements. In 356 oxide cells both constants were a median 2% above those of a method in VASP, whose static constant erred by about 25% against measured oxides. That one was 1.6 to 1.8 times too high for five of nine films with much La or Zr, and only 0.4 to 0.6 of the four highest measured constants, those of Nb₂O₅, SrTa₂O₆, LaLuO₃ and a bismuth borate.", "electronic_dielectric_constant": 4.2, "static_dielectric_constant": 14.2, "mean_born_charges_e": {"Ga": 2.78, "O": -2.04, "Sn": 3.88, "Zn": 2.15}}, "run_times": ["r²SCAN+rVV10 relaxation, perturbation theory with a field and Allen–Feldman sums in our DFT code (100 atoms): 724 s on 16 vCPUs (AMD EPYC)."]}